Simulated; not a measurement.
{"formula": "ScTaO4", "space_group": "P2/c", "property": "point defect", "of": {"defect": "Ta vacancy"}, "method": {"name": "r²SCAN supercell at one k-point, searched from several starting structures in PBEsol, corrected for its size, and set against HSE06's band edges, with the energies of the states that are stable or nearly so from a larger supercell of 240 atoms", "program": "VASP 6.6.1, with our DFT code for the band edges and the permittivity, and pydefect 0.10.1 for the correction", "known_error": "This sort of defect wasn't checked systematically, but donors' levels deeper than 0.1 eV were 0.4 eV from measured ones on average, and anion vacancies' 0.6 eV; formation energies were 0.5 eV off for Schottky and Frenkel pairs, nearly all in halides, and a like calculation of neutral oxygen vacancies was 0.8 eV off; those tests had no larger supercell."}, "notes": ["Charges from +3 to −5 were calculated, in a supercell of 96 atoms whose images lie 11.2 Å apart. There, at one mean-value k-point, away from Γ, VASP relaxed 83 defect structures with PBEsol, and then, with r²SCAN, the best at each charge that the defect held. A relaxation stops, often at its first step in the second functional, once it is predicted to gain under 4 meV more in the first or 8 meV in the second, and that gain is counted. One that runs out of steps may have up to 50 meV left. The size correction (after Kumagai and Oba) uses a static permittivity of 19 to 28 by axis.", "The remaining notes are on the crystal's structure and ground state.", "In a wide-gap oxide of Ti, V, Nb, Ta, Mo or W, the gap in r²SCAN is typically 0 to 15% below the measured edge of absorption, by our tests."], "caution": "Some of these results are doubtful; see the notes after them.", "structure": {"cell": {"a": 4.806, "b": 5.69, "c": 5.111, "beta": 91.41}, "sites": [["Sc", "2e", 0, 0.177, 0.25], ["Ta", "2f", 0.5, 0.6777, 0.25], ["O", "4g", 0.2358, 0.1159, 0.5944], ["O", "4g", 0.2824, 0.3932, 0.0646]], "relaxed_in": "r²SCAN", "starting_structure": "a calculated one from the Materials Project"}, "values": {"host_band_gap_eV": 5.8, "stable_charges": [0, -1, -2, -5], "further_charges_may_be_stable": true, "transition_levels": [{"charges": "0/-1", "above_valence_band_eV": 2.16, "below_conduction_band_eV": 3.64}, {"charges": "-1/-2", "above_valence_band_eV": 2.41, "below_conduction_band_eV": 3.39}, {"charges": "-2/-5", "above_valence_band_eV": 2.58, "below_conduction_band_eV": 3.22}], "formation_energy_with_fermi_level_at_valence_band_top_eV": {"0": 7.61, "-1": 9.78, "-2": 12.19, "-3": 15.03, "-4": 17.43, "-5": 19.93}, "formation_energy_with_fermi_level_in_mid_gap_eV": 5.43, "growth_for_these_energies": {"favours_the_defect": "most", "chemical_potentials_from_elements_at_0_K_eV": {"Ta": -8.49}, "in_equilibrium_with": ["O₂ gas at 1000 K and 1 bar", "solid Sc₂O₃ from the Materials Project"]}, "opposite_growth": {"chemical_potentials_from_elements_at_0_K_eV": {"Ta": 0.0}, "in_equilibrium_with": ["elemental Ta"], "adds_to_formation_energy_eV": 8.49}, "unpaired_electrons": {"0": 1, "-1": 0, "-2": 1, "-5": 0}}, "ground_state": {"method": "r²SCAN", "program": "our DFT code", "energy_above_hull_meV_per_atom": 0, "magnetic_order": "none"}, "notes_on_the_results": {"notes": ["Aligned by the mean electrostatic potential, HSE06's valence-band top lies 0.70 eV below r²SCAN's, and its conduction-band bottom 0.45 eV above r²SCAN's, whose gap is 4.65 eV with the supercell's settings. These values leave out spin–orbit coupling, which hardly changes the ground state's gap. Unless it is said below, a deep level stays put while those edges move, so its depth changes by that edge's shift.", "With r²SCAN, VASP also relaxed the states that are stable or nearly so in a larger supercell, of 240 atoms whose images lie 15.4 Å apart, and corrected them likewise. That changed their energies by −0.06 eV at +3, +0.01 eV at +2, −0.01 eV at +1, −0.01 eV at 0, −0.03 eV at −1, +0.01 eV at −2, +0.04 eV at −3, +0.12 eV at −4 and +0.21 eV at −5. The results include those changes, while the structures, the relaxation that follows a capture and any other state's energy are the first cell's. Counting from the valence-band top, the first cell alone gave (+3/+2) at 0.70 eV; (+2/0) at 1.14 eV; (0/−1) at 2.18 eV; (−1/−2) at 2.37 eV; (−2/−5) at 2.51 eV. Not all of that is settled. A still larger cell might move the formation energy by up to as much again, either way.", "The level (−2/−5) takes more than one electron at once (negative U), and there the charge −3 lies 0.26 eV higher and −4 lies 0.08 eV higher.", "At a charge of −5, its 6 nearest O (at first 1.89 to 2.14 Å away) move about 0.25 Å outwards. At a charge of −2, with one unpaired electron and 70% of the atoms' spin on one O, one O atom nearby moves 1.7 Å, into the empty site, and then has 1 O at 1.36 Å. At a charge of −1, one O atom nearby moves 1.9 Å, into the empty site, and then has 2 O at 1.42 to 1.53 Å. At a charge of 0, with one unpaired electron and 90% of the atoms' spin on three O, one O atom nearby moves 2.1 Å, into the empty site, and then has 2 O at 1.34 to 1.40 Å. At a charge of +2, with three unpaired electrons and 72% of the atoms' spin on three O, one O atom nearby moves 1.7 Å, and then has 1 O at 1.25 Å, while one other O atom moves 1.3 Å, and 4 atoms have between them formed 2 O–O bonds of 1.25 to 1.37 Å.", "At a charge of −2 the defect can capture an electron from the conduction-band bottom, which frees 2.96 eV. Its luminescence isn't settled, since with the atoms held the charge of −3 didn't stay on the defect, so these numbers are only for information. The atoms then rearrange, by 8.0 amu^½ Å in mass-weighted distance, and give 3.06 eV to phonons, which is more than that, so it gives off no light. Of that relaxation, 0.08 eV is the correction for the cell's size, mostly for the ions' polarisation beyond it. The motion and its forces are only those within the cell. An atom moves by 1.5 Å or more, so that distance is too long if a like site lies nearer. By the forces that set off that motion, the phonons' mean energy is 12 meV, and so the Huang–Rhys factor is 247. The two states' parabolas cross 0.00 eV up, which is the classical barrier to capture without light. Any error in HSE06's gap passes into these energies. This capture is at the level (−2/−3), 2.84 eV above the valence-band top and 2.96 eV below the conduction-band bottom. That isn't among the levels above, since the state at a charge of −3 misses being stable by 0.26 eV where it comes nearest. In that state, with two unpaired electrons and 81% of the atoms' spin on two O, its 6 nearest O (at first 1.89 to 2.14 Å away) move about 0.2 Å outwards.", "At a charge of −3 or above, the vacancy's holes can bond the anions around it in many ways. So further starting structures brought those anions together, or moved one towards the empty site. The most promising new structures, if any, were also relaxed in r²SCAN, and count where it finds them clearly lower. A still lower one isn't ruled out. The spin isn't settled, since in the first supercell, with one unpaired electron the charge of +2 lies only about 0.01 eV higher than with three. At a charge of −5 the correction for the cell's size is 2.9 eV. It takes the charge as a point, and hasn't been tested here at so high a charge, so what rests on that state is less sure than usual.", "At a charge of +2, but for the move of the valence-band top to HSE06's, holes are bound hardly more deeply than in the perfect crystal, if at all, and may lie on the host. So that charge isn't counted. With the Fermi level at the conduction-band bottom, Sc on Ta's site and a distant vacancy of Sc together cost 2.7 eV less, so there this vacancy may turn into such a pair. Whether a charge more positive than 0 is stable isn't known, since that turns on an energy that this method can't give.", "These numbers aren't settled, and are only for information. With the Fermi level at the valence-band top, the formation energy came out at 4.60 eV at a charge of +3, 5.36 eV at +2 and 6.50 eV at +1. Counted from the valence-band top, the runs put the level (+3/+2) at 0.77 eV and the level (+2/0) at 1.12 eV.", "O₂ is taken as no richer than at 1000 K and 1 bar, and all else is at 0 K. With the Fermi level less than 1.82 eV below the conduction-band bottom its energy is below zero, so it would form until it had pushed the Fermi level back.", "The size correction reaches 2.9 eV in the first supercell, so the energy at a charge of −4 and −5 is less sure. Each charge's spin was chosen at a k-point that splits degenerate levels, and in PBEsol unless another came close there, so a higher one may be the true one. Only the nearest neighbours are listed, so longer bonds may be left out. In such a compound of Ta, HSE06's gap may be too wide as well as too narrow, and the levels' depths err with it. The edges' error also passes into the formation energies of charged states, and of those with a shallow or localised carrier.", "The remaining notes are on the crystal's structure and ground state.", "Learned potentials relaxed some other structures of this formula and put them higher, and DFT didn't calculate them, so one may still be lower."]}, "run_times": {"this_property": ["Our DFT code, r²SCAN single point (12 atoms, 72 k-points): 14 s on 4 vCPUs (AMD EPYC 7R43).", "Our DFT code, HSE06 single point with band energies (12 atoms, 40 k-points, bands at 13 k-points): 68 s on 16 vCPUs (AMD EPYC).", "Our DFT code, r²SCAN single point with band energies (12 atoms, 144 k-points, bands at 4 k-points): 10 s on 4 vCPUs (AMD EPYC).", "Our DFT code, r²SCAN DFPT Γ-point phonons, permittivity and Born charges with their ground state (12 atoms, 72 k-points, further k-points of its own for the field's response): 18 s on 16 vCPUs (AMD EPYC).", "pydefect, finite-size charge corrections, 108 runs: 2 to 6 s each on 4 vCPUs, summing to 4.7 min.", "Its runs, timed or not, include those on the perfect crystal, and any on an element, but not those behind its hull of competing phases."]}}